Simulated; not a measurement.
{"formula": "Ir4Ge5", "space_group": "P2_1/m", "property": "Bader charges", "method": {"name": "r²SCAN, with Bader's analysis of the density", "program": "our DFT code", "known_error": "In our tests on over 100 crystals, our DFT code's and VASP's mean charges of an element differed by 0.01 e in the median, and by about 0.3 e at most, in perchlorates, where our DFT code's match a calculation with all the electrons."}, "notes": ["Sites are numbered by element in the order of the structure's list, and are given only where an element's atoms differ by 0.05 e or more.", "A Bader charge is not an oxidation state: in a salt it's usually smaller, and in an alloy it also counts how the atoms share the space.", "Our own script averages the atoms' charges, and gives any maximum of the density on a bond between two like atoms of a non-metal or metalloid to those atoms.", "Electrons between the atoms, as in an electride, count as an atom's unless the density has a maximum there.", "The values leave out spin–orbit coupling."], "caution": "The crystal's structure or ground state is in some doubt; see the notes after the results.", "values": {"mean_charges_e": {"Ir": -0.72, "Ge": 0.58}, "charges_of_unlike_sites_e": {"Ir1": -0.7, "Ir2": -0.74, "Ir3": -0.77, "Ir4": -0.68, "Ge1": 0.49, "Ge2": 0.67, "Ge3": 0.57, "Ge4": 0.57, "Ge5": 0.58}, "mean_basin_volumes_Å3": {"Ir": 19.1, "Ge": 13.3}}, "structure": {"cell": {"a": 6.077, "b": 3.755, "c": 12.753, "beta": 100.44}, "sites": [["Ir", "2e", 0.1066, 0.25, 0.2743], ["Ir", "2e", 0.214, 0.25, 0.05], ["Ir", "2e", 0.2852, 0.25, 0.7298], ["Ir", "2e", 0.2989, 0.25, 0.5017], ["Ge", "2e", 0.0204, 0.25, 0.8592], ["Ge", "2e", 0.4723, 0.25, 0.2271], ["Ge", "2e", 0.4966, 0.25, 0.9221], ["Ge", "2e", 0.6504, 0.25, 0.6307], ["Ge", "2e", 0.8849, 0.25, 0.4199]], "relaxed_in": "r²SCAN", "starting_structure": "a guess, made by putting other elements into another crystal's structure, and relaxing or resizing it with learned potentials"}, "ground_state": {"method": "r²SCAN", "program": "our DFT code", "energy_above_hull_meV_per_atom": 53, "magnetic_order": "none"}, "notes_on_the_results": {"notes": ["The remaining notes are on the crystal's structure and ground state.", "The crystal lies 53 meV per atom above another structure of this formula, one from the Materials Project in space group P-4c2."]}, "run_times": {"this_property": ["Our DFT code, r²SCAN single point with Bader charges (18 atoms, 336 k-points): 37 s on 16 vCPUs (AMD EPYC)."]}}